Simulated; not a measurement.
{"material": "amorphous SiO₂/largely crystalline HfO₂ with an oxide layer of 75% Ag and 25% Be", "family": "dipole layers between amorphous silica and largely crystalline hafnia", "design": {"dopant": "Be", "codopant": "Ag", "share": 75}, "added_cations_1e14_per_cm2": {"Ag": 5.44, "Be": 1.81}, "method": "Learned potentials made this structure. NEP89 quenched the two films, and PET-MAD relaxed them, and then, with every mass set to 25 u, melted the middle of the stack at 5000 K, held it at 3200 K for 4.5 ps, cooled it to 1400 K in 9 ps and then to 100 K, and relaxed it. r²SCAN at 500 eV (PAW, Γ point, dipole correction) then relaxed it for up to 12 steps, towards 0.12 eV/Å. Atoms tagged 0 stayed where the potentials put them, and those tagged 2 moved as one body. The undoped stacks' and crystalline oxides' values were calculated beforehand in the DFT code, with the same PAW files. A threshold shift is the vacuum step of a blank, which is the same stack with a layer of HfO₂, less this stack's.", "check_against_measurements": "This method missed its check: for six elements, differences between mean shifts were 0.32 V off, where 0.25 was allowed and predicting no change gives 0.44. That supports a large change's direction, and not its size. The other quantities are unchecked. No measured shift was compared for Ag. No measured shift was compared for Be.", "limits": "There is no silicon channel, gate metal or fixed charge, and the layer was put at the interface by hand. The potentials have no explicit long-range electrostatics. PET-MAD's energies favour large dipoles more than r²SCAN's do, so it probably exaggerates differences between layers. The slab's free faces can set its gap. The melt's height is fixed by an assumed volume for each oxide, which the added thickness mostly repeats.", "note": "This is one small glass. Its step scatters from glass to glass by 0.6 to 1.2 V, depending on the layer, so only the mean of many is a prediction. A state's shares are as the DFT code divides it among the atoms, and another division would give other shares.", "zero_of_the_shifts": "The blank only adds HfO₂ to HfO₂, which should shift nothing, yet its vacuum step lies 0.26 ± 0.05 V from that of the stack with no layer, for an unknown cause. So the zero of these shifts is unsure by about that much, and those from the blank were mostly more negative than the measured ones.", "threshold_shift_of_all_cells_V": {"mean": -0.872, "standard_error": 0.078, "cells": 122, "mean_from_the_stack_with_no_layer": -0.612}, "r2SCAN": {"vacuum_step_hafnia_less_silica_eV": 0.521, "slab_gap_eV": 2.019, "highest_filled_state_shares": {"O": 0.51, "Si": 0.0, "Hf": 0.03, "Ag": 0.46, "Be": 0.0}, "lowest_empty_state_shares": {"O": 0.44, "Si": 0.05, "Hf": 0.03, "Ag": 0.46, "Be": 0.01}, "threshold_shift_V": -1.405, "largest_force_left_eV_per_angstrom": 0.163, "dopants": {"Ag": {"effective_coordination_number": 3.11, "oxygen_bond_angstrom": 2.308, "share_of_its_oxygens_on_Si": 0.13, "share_of_its_oxygens_on_Hf": 0.87}, "Be": {"effective_coordination_number": 2.94, "oxygen_bond_angstrom": 1.531, "share_of_its_oxygens_on_Si": 0.33, "share_of_its_oxygens_on_Hf": 0.83}}, "Si_O_Si_bridges": 47, "oxygens_on_one_Si": 2, "O_O_bonds": 0}, "structure_from_the_learned_potentials": {"cell_angstrom": [10.5, 10.5, 28.0], "elements": "O Si O O O O Si O O O Si O O Si O O Si Si Si O O Si O O O Si Si O Si O O O Si O O Si Si O O Si O Si O Si O O O O Si Si O O Si O O Si O O Si O O O O O O O Si O O O Si O O O Hf O O O O O Hf O O Hf O O Hf O O O Hf O O O Hf O O O Hf O Hf O O O O O O O O O O O Hf O O Hf Hf Hf O O Hf O O Hf Hf Hf Hf Hf Hf Hf O O O Hf Hf Hf O O O O O O Hf O O Ag Ag Be Be O Ag O O Ag Ag Ag O", "tags": "0100100010110011011101001011001101001001100010000001001000010111011011111122122211121122122121122121112221121222221121222221212221111111211112121111111111111", "positions_angstrom": [[7.891, 5.193, 6.296], [9.273, 1.874, 10.359], [6.822, 0.282, 8.026], [1.609, 0.13, 7.977], [1.814, 1.485, 10.286], [0.536, 1.276, 5.855], [8.693, 3.921, 6.961], [8.406, 7.182, 7.998], [3.707, 8.731, 12.036], [0.491, 7.145, 7.89], [8.96, 4.729, 10.04], [7.768, 1.883, 9.831], [2.058, 3.404, 5.347], [9.74, 7.282, 8.936], [9.865, 6.075, 10.049], [7.044, 8.864, 9.888], [4.563, 2.6, 8.235], [2.748, 7.447, 11.806], [3.652, 4.666, 11.352], [7.505, 5.148, 10.522], [5.439, 8.671, 7.73], [9.766, 9.485, 11.232], [3.94, 5.146, 5.208], [1.858, 6.798, 5.617], [3.16, 4.923, 9.81], [4.308, 0.776, 5.906], [6.099, 5.838, 10.83], [1.704, 7.507, 13.067], [6.03, 9.64, 8.88], [7.02, 7.79, 5.824], [6.042, 9.727, 12.161], [3.853, 0.847, 11.921], [7.302, 1.797, 8.292], [9.842, 8.698, 9.786], [4.41, 7.724, 5.462], [0.564, 7.515, 6.294], [6.997, 8.584, 11.489], [9.622, 7.086, 5.666], [4.414, 2.258, 5.158], [3.181, 1.97, 10.984], [9.402, 0.597, 11.305], [1.221, 1.483, 8.779], [6.127, 2.892, 8.333], [3.434, 6.524, 5.944], [5.269, 4.595, 11.467], [3.928, 3.719, 7.281], [5.436, 10.142, 5.549], [4.317, 1.161, 7.498], [8.194, 6.815, 6.417], [3.628, 3.622, 5.692], [8.135, 2.38, 7.008], [3.327, 5.979, 12.207], [0.884, 2.815, 6.276], [3.536, 6.479, 7.554], [10.132, 1.572, 9.035], [1.424, 10.497, 6.355], [8.848, 4.271, 8.521], [2.868, 0.084, 5.618], [5.616, 8.594, 6.113], [9.534, 3.431, 10.949], [0.703, 9.109, 6.036], [6.431, 7.102, 11.811], [2.956, 3.299, 11.922], [4.802, 10.068, 9.874], [10.112, 3.799, 6.187], [4.105, 2.442, 9.765], [3.605, 6.373, 9.173], [1.507, 2.741, 7.792], [5.198, 6.471, 9.62], [8.503, 8.769, 12.042], [4.574, 9.965, 11.487], [2.69, 7.394, 10.132], [2.764, 8.562, 15.856], [0.27, 8.644, 14.895], [10.11, 0.609, 21.313], [8.362, 9.992, 21.026], [10.093, 1.007, 19.177], [6.61, 9.67, 22.838], [8.361, 7.269, 20.834], [8.358, 2.019, 20.826], [10.135, 4.733, 16.659], [0.182, 5.567, 14.842], [6.7, 0.707, 19.174], [4.859, 8.523, 22.415], [6.698, 6.118, 19.246], [4.831, 0.402, 17.285], [1.358, 8.525, 22.419], [1.358, 4.746, 21.028], [6.439, 8.47, 18.387], [4.859, 9.994, 21.023], [8.359, 3.27, 22.412], [10.123, 6.517, 19.185], [8.36, 4.744, 21.026], [1.321, 6.213, 17.088], [8.284, 7.278, 18.615], [3.11, 1.978, 22.782], [3.114, 7.229, 22.791], [8.531, 6.029, 17.052], [6.609, 5.858, 21.317], [2.965, 0.769, 19.122], [10.335, 9.873, 16.438], [0.56, 9.407, 12.11], [4.857, 4.745, 21.027], [6.606, 7.23, 22.786], [6.608, 1.978, 22.78], [3.376, 8.469, 18.707], [6.566, 3.217, 18.806], [4.855, 7.27, 20.831], [3.034, 5.344, 15.229], [4.857, 2.019, 20.826], [10.106, 1.977, 22.785], [1.359, 9.994, 21.026], [3.109, 0.609, 21.311], [1.356, 7.272, 20.836], [1.438, 3.573, 16.839], [8.309, 2.242, 18.789], [8.361, 8.522, 22.417], [1.766, 6.822, 15.159], [3.108, 9.671, 22.839], [1.356, 2.022, 20.829], [4.858, 3.27, 22.412], [10.111, 9.669, 22.842], [10.106, 7.227, 22.794], [1.508, 7.303, 18.769], [10.109, 5.86, 21.32], [1.248, 2.179, 18.521], [1.357, 3.272, 22.414], [6.611, 0.607, 21.311], [3.108, 5.86, 21.319], [6.821, 10.147, 17.337], [8.752, 9.064, 17.463], [9.891, 3.464, 18.346], [7.998, 1.339, 16.963], [3.275, 4.65, 17.238], [4.944, 7.14, 18.738], [4.817, 2.139, 18.585], [6.608, 4.418, 22.84], [6.667, 9.295, 15.489], [3.117, 5.952, 19.13], [4.665, 3.278, 16.885], [3.047, 3.253, 18.819], [10.108, 4.417, 22.842], [2.937, 9.978, 17.478], [3.107, 4.418, 22.842], [1.393, 0.783, 16.963], [6.773, 4.37, 16.849], [8.257, 9.95, 14.143], [8.894, 1.911, 15.791], [0.736, 8.694, 13.421], [4.804, 6.089, 17.098], [6.683, 7.001, 15.913], [9.714, 0.798, 15.156], [1.012, 8.976, 17.879], [4.684, 8.827, 15.163], [9.92, 3.932, 13.469], [2.113, 3.411, 14.514], [9.035, 3.423, 15.583]]}, "structure_after_r2SCAN": {"cell_angstrom": [10.5, 10.5, 28.0], "elements": "O Si O O O O Si O O O Si O O Si O O Si Si Si O O Si O O O Si Si O Si O O O Si O O Si Si O O Si O Si O Si O O O O Si Si O O Si O O Si O O Si O O O O O O O Si O O O Si O O O Hf O O O O O Hf O O Hf O O Hf O O O Hf O O O Hf O O O Hf O Hf O O O O O O O O O O O Hf O O Hf Hf Hf O O Hf O O Hf Hf Hf Hf Hf Hf Hf O O O Hf Hf Hf O O O O O O Hf O O Ag Ag Be Be O Ag O O Ag Ag Ag O", "tags": "0100100010110011011101001011001101001001100010000001001000010111011011111122122211121122122121122121112221121222221121222221212221111111211112121111111111111", "positions_angstrom": [[7.891, 5.193, 6.296], [9.284, 1.847, 10.331], [6.822, 0.282, 8.026], [1.609, 0.13, 7.977], [1.802, 1.512, 10.282], [0.536, 1.276, 5.855], [8.693, 3.921, 6.961], [8.406, 7.182, 7.998], [3.636, 8.79, 11.961], [0.491, 7.145, 7.89], [9.0, 4.716, 10.041], [7.774, 1.898, 9.821], [2.058, 3.404, 5.347], [9.74, 7.282, 8.936], [9.892, 6.068, 10.029], [7.035, 8.849, 9.868], [4.563, 2.6, 8.235], [2.757, 7.474, 11.659], [3.697, 4.679, 11.398], [7.562, 5.126, 10.568], [5.439, 8.671, 7.73], [9.8, 9.456, 11.204], [3.94, 5.146, 5.208], [1.858, 6.798, 5.617], [3.199, 4.93, 9.844], [4.308, 0.776, 5.906], [6.142, 5.801, 10.833], [1.569, 7.333, 12.737], [6.03, 9.64, 8.88], [7.02, 7.79, 5.824], [6.034, 9.721, 12.119], [3.87, 0.885, 11.898], [7.302, 1.797, 8.292], [9.869, 8.707, 9.734], [4.41, 7.724, 5.462], [0.564, 7.515, 6.294], [7.001, 8.578, 11.477], [9.622, 7.086, 5.666], [4.414, 2.258, 5.158], [3.171, 2.006, 10.983], [9.388, 0.558, 11.254], [1.221, 1.483, 8.779], [6.127, 2.892, 8.333], [3.434, 6.524, 5.944], [5.311, 4.563, 11.471], [3.928, 3.719, 7.281], [5.436, 10.142, 5.549], [4.317, 1.161, 7.498], [8.194, 6.815, 6.417], [3.628, 3.622, 5.692], [8.135, 2.38, 7.008], [3.47, 6.078, 12.176], [0.884, 2.815, 6.276], [3.536, 6.479, 7.554], [10.125, 1.546, 8.992], [1.424, 10.497, 6.355], [8.848, 4.271, 8.521], [2.868, 0.084, 5.618], [5.616, 8.594, 6.113], [9.588, 3.399, 10.891], [0.703, 9.109, 6.036], [6.42, 7.094, 11.787], [2.943, 3.334, 11.892], [4.802, 10.096, 9.848], [10.112, 3.799, 6.187], [4.091, 2.442, 9.746], [3.681, 6.332, 9.152], [1.507, 2.741, 7.792], [5.282, 6.384, 9.561], [8.532, 8.698, 11.951], [4.568, 9.995, 11.465], [2.775, 7.412, 10.01], [3.218, 8.03, 15.228], [0.453, 8.59, 14.779], [10.605, 0.056, 20.706], [8.858, 9.439, 20.419], [10.62, 0.432, 18.443], [7.106, 9.117, 22.23], [8.856, 6.716, 20.227], [8.853, 1.466, 20.219], [10.612, 4.53, 16.546], [0.503, 5.206, 14.564], [7.17, 0.212, 18.572], [5.355, 7.97, 21.808], [7.156, 5.594, 18.655], [5.318, -0.114, 16.672], [1.854, 7.972, 21.811], [1.854, 4.193, 20.421], [6.825, 7.914, 17.719], [5.354, 9.44, 20.416], [8.854, 2.717, 21.805], [10.626, 5.878, 18.462], [8.855, 4.191, 20.419], [1.883, 5.84, 16.54], [8.705, 6.84, 18.079], [3.606, 1.425, 22.175], [3.609, 6.676, 22.184], [8.931, 5.726, 16.488], [7.105, 5.305, 20.71], [3.503, 0.245, 18.549], [10.69, 9.807, 16.35], [0.599, 9.425, 12.07], [5.352, 4.192, 20.42], [7.102, 6.677, 22.178], [7.104, 1.425, 22.173], [3.886, 7.95, 18.042], [7.044, 2.717, 18.106], [5.351, 6.717, 20.224], [3.318, 4.657, 14.63], [5.352, 1.466, 20.219], [10.601, 1.424, 22.178], [1.854, 9.441, 20.418], [3.604, 0.056, 20.704], [1.851, 6.719, 20.229], [1.829, 3.217, 16.505], [8.77, 1.803, 18.219], [8.856, 7.969, 21.81], [2.221, 6.245, 14.582], [3.603, 9.118, 22.231], [1.851, 1.468, 20.221], [5.353, 2.717, 21.805], [10.606, 9.116, 22.234], [10.602, 6.674, 22.187], [2.053, 6.907, 18.193], [10.604, 5.307, 20.713], [1.811, 1.759, 18.045], [1.853, 2.719, 21.807], [7.106, 0.054, 20.703], [3.603, 5.307, 20.712], [7.284, 9.603, 16.79], [9.175, 8.66, 17.201], [10.374, 3.028, 18.041], [8.699, 0.724, 16.44], [3.767, 4.106, 16.585], [5.403, 6.534, 18.115], [5.308, 1.596, 17.974], [7.104, 3.865, 22.233], [7.197, 8.819, 14.912], [3.592, 5.449, 18.542], [5.078, 2.676, 16.23], [3.616, 2.76, 18.269], [10.604, 3.864, 22.235], [3.423, 9.487, 16.84], [3.603, 3.865, 22.235], [2.012, 0.452, 16.429], [7.119, 3.798, 15.953], [8.849, 9.947, 14.017], [9.429, 1.68, 15.388], [0.825, 8.585, 13.336], [5.266, 5.542, 16.433], [7.294, 6.468, 15.129], [10.475, 0.818, 14.718], [1.506, 8.63, 17.404], [5.198, 8.239, 14.658], [9.948, 3.826, 13.274], [1.68, 2.282, 14.397], [9.327, 3.183, 15.468]]}, "run_times": ["melt and quench of 2 cells with the learned potential PET-MAD, 64 runs (157 atoms): 2,013 to 5,368 s each on 4 vCPUs (AMD EPYC, Intel Xeon).", "r²SCAN relaxation, 124 runs (157 atoms): 107 to 749 s each on 16 vCPUs (AMD EPYC, Intel Xeon).", "HSE06 single point, 4 runs (157 atoms): 592 to 692 s each on 16 vCPUs (AMD EPYC)."]}